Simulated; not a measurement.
{"formula": "Cs2KNp3O12", "space_group": "R-3m", "property": "electric field gradients and quadrupole couplings", "method": {"name": "r²SCAN", "program": "dft", "known_error": "In our tests on 74 crystals, 83 quadrupole couplings of various elements lay typically 10% from the measured ones, and within 25% four times in five, though small ones can be far off."}, "notes": ["The gradients are for atoms at rest. Vzz is the tensor's principal value of largest size. A coupling is the size of eQVzz/h, for the isotope's tabulated quadrupole moment Q (Stone, IAEA, INDC(NDS)-0833, 2021). A site's number counts its element's sites in the structure's order. The gradients are calculated with harder PAW data than usual, which can change the gradients at elements other than Np by about a tenth.", "Spin–orbit coupling is left out, which can move the gradients at and beside Np. In our tests it moved some heavy elements' by next to nothing, and Bi's in Bi₂Se₃ by over half.", "The remaining notes are on the crystal's structure and ground state.", "Where empty 5f levels set the gap, that in r²SCAN can be far narrower than a hybrid functional's, and we haven't tested it against measurement.", "With spin–orbit coupling a gap in r²SCAN is usually too narrow, so it needn't be nearer the real one than the gap without."], "caution": "Some of these results are doubtful; see the notes after them.", "structure": {"cell": {"a": 8.043, "c": 18.172}, "sites": [["Cs", "6c", 0, 0, 0.393], ["K", "3a", 0, 0, 0], ["Np", "9d", 0.5, 0, 0.5], ["O", "18h", 0.1268, 0.8732, 0.1518], ["O", "18h", 0.147, 0.853, 0.7346]], "relaxed_in": "r²SCAN", "starting_structure": "a calculated one from the Alexandria database"}, "values": {"sites": {"Cs": {"Vzz_1e21_V_per_m2": -1.6, "asymmetry": 0.0, "isotope": "133Cs", "quadrupole_coupling_size_MHz": 0.133, "highest_NQR_line_MHz": 0.028}, "K": {"Vzz_1e21_V_per_m2": 1.11, "asymmetry": 0.0, "isotope": "39K", "quadrupole_coupling_size_MHz": 1.62, "highest_NQR_line_MHz": 0.81}, "Np": {"Vzz_1e21_V_per_m2": 111, "asymmetry": 0.16, "Vzz_axis": "towards a neighbouring O"}, "O1": {"Vzz_1e21_V_per_m2": -3.98, "asymmetry": 0.92, "isotope": "17O", "quadrupole_coupling_size_MHz": 2.46, "highest_NQR_line_MHz": 0.66}, "O2": {"Vzz_1e21_V_per_m2": 3.08, "asymmetry": 0.05, "isotope": "17O", "quadrupole_coupling_size_MHz": 1.91, "highest_NQR_line_MHz": 0.572}}}, "ground_state": {"method": "r²SCAN", "program": "dft", "energy_above_hull_meV_per_atom": 27, "magnetic_order": "none"}, "notes_on_the_results": {"notes": ["Where the asymmetry is near 1, Vzz's sign and axis say little."]}, "run_times": {"this_property": ["r²SCAN single point with electric field gradients (18 atoms, 5×5×5 k-mesh, 800 eV cutoff): 87 s on 4 vCPUs (AMD EPYC)."]}}